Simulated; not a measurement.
{"formula": "AlTi4S8", "space_group": "R-3m", "property": "electric field gradients and quadrupole couplings", "method": {"name": "r²SCAN", "program": "dft", "known_error": "In our tests on 74 crystals, none a known magnet or with a U, 83 quadrupole couplings lay typically 10% from the measured ones, but small ones can be far off, and in four salts with nearly degenerate d orbitals Fe's Mössbauer splittings were mostly 1.6 to 3 times too large."}, "notes": ["The gradients are for atoms at rest. Vzz is the tensor's principal value of largest size. A coupling is the size of eQVzz/h, for the isotope's tabulated quadrupole moment Q (Stone, IAEA, INDC(NDS)-0833, 2021). A site's number counts its element's sites in the structure's order.", "The gradients are those of the magnetic state, whose order, uneven filling of the orbitals or slight distortion can give a site a gradient or an asymmetry that the structure's symmetry forbids. Where it makes a site's atoms differ, the largest is given. An NQR line leaves out the hyperfine field of that order, which would split it.", "The remaining notes are on the crystal's structure and ground state.", "Without a U, r²SCAN can turn an insulating sulfide or selenide with moments into a metal, as r²SCAN did GaV₄S₈ in our tests, though most such metals had no gap in HSE06 either."], "caution": "The crystal's structure or ground state is in some doubt; see the notes after the results.", "values": {"sites": {"Al": {"Vzz_1e21_V_per_m2": 0.29, "asymmetry": 0.08, "Vzz_axis": "along c", "isotope": "27Al", "quadrupole_coupling_size_MHz": 1.03, "highest_NQR_line_MHz": 0.309}, "Ti1": {"Vzz_1e21_V_per_m2": -0.94, "asymmetry": 0.59, "isotope": "49Ti", "quadrupole_coupling_size_MHz": 5.63, "highest_NQR_line_MHz": 1.16}, "Ti2": {"Vzz_1e21_V_per_m2": -2.26, "asymmetry": 0.06, "isotope": "49Ti", "quadrupole_coupling_size_MHz": 13.5, "highest_NQR_line_MHz": 2.89}, "S1": {"Vzz_1e21_V_per_m2": -1.2, "asymmetry": 0.02, "isotope": "33S", "quadrupole_coupling_size_MHz": 2.02, "highest_NQR_line_MHz": 1.01}, "S2": {"Vzz_1e21_V_per_m2": 4.1, "asymmetry": 0.21, "isotope": "33S", "quadrupole_coupling_size_MHz": 6.87, "highest_NQR_line_MHz": 3.46}}}, "structure": {"cell": {"a": 6.803, "c": 17.869}, "sites": [["Al", "3a", 0, 0, 0], ["Ti", "3b", 0, 0, 0.5], ["Ti", "9d", 0.5, 0, 0.5], ["S", "6c", 0, 0, 0.2452], ["S", "18h", 0.163, 0.837, 0.0838]], "relaxed_in": "r²SCAN", "starting_structure": "a calculated one from the Alexandria database"}, "ground_state": {"method": "r²SCAN", "program": "dft", "energy_above_hull_meV_per_atom": 68, "magnetic_order": "antiferromagnetic"}, "notes_on_the_results": {"notes": ["By Löwdin's projections, Al's p orbital along the axis of Vzz holds 0.55 electrons, and the two across it 0.54 each on average. These counts move charge from anions to cations, so they compare only between sites with like neighbours, and to about 0.03 electron. In our tests an imbalance of under 0.2 electron followed the gradient poorly.", "At Ti1, Ti2, S1 and S2, a coarser mesh of k-points may change the gradient by up to a quarter, or by 0.04 × 10²¹ V/m² where it is small.", "The remaining notes are on the crystal's structure and ground state.", "The crystal lies 68 meV per atom above another structure of this formula, one built by analogy with a form of GaTi₄S₈, in space group F-43m.", "Only some starts reach its moments, and DFT often gives such a metal moments that the real one lacks, so this one's may not be real."]}, "run_times": {"this_property": ["r²SCAN single point with electric field gradients, 2 runs (26 atoms, spin-polarised): 44 s (216 k-points) and 73 s (120 k-points) on 16 vCPUs.", "r²SCAN single point (26 atoms, 216 k-points, spin-polarised): 3.3 min on 16 vCPUs (Intel Xeon).", "Together these used 84 vCPU-minutes."]}}